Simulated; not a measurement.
{"formula": "TaNiSe2", "space_group": "P2_1/c", "property": "orbital make-up of the electronic states", "method": {"name": "r²SCAN+rVV10, with Löwdin's projections of the states", "program": "our DFT code", "known_error": "In our tests on 61 crystals, our DFT code and VASP agreed within 0.05 eV on a centre and 1 point on a share nine times in ten, but another choice of orbitals often changes a share by 10 to 60% of itself, and typically moves a centre by 0.1 eV, or by 0.3 for an early metal's d and 0.7 for a metal's p."}, "notes": ["Our DFT code projects the states on free atoms' orbitals, made orthogonal by Löwdin's method, and our own script averages over energy, so counts and shares are approximate.", "A shell's centre is the mean energy of the middle 80% of its filled states, over all its element's atoms, and its marks are the means around their 10% and 90% points. Its count includes its share of the bonds, so a formally empty shell has one too.", "Energies are from the Fermi level, and states are counted down to −12 eV, or −17 for Ta 5d and Se 4p. A shell may have gaps between its marks, so its centre is a mean and needn't be a level. Weight in a distant band can pull a mark far out, and the centre too.", "Densities of states are of both spins, and are converged to about 5%, except beside narrow peaks and in dips. Those at the Fermi level are averaged over about 0.1 eV, so beside a steep edge they take in its tail.", "The rest of the states lies in shells that aren't named, such as most elements' outer s, or in no orbital, as between the atoms. Most metals' empty p shells aren't projected on, so their neighbours' counts and shares take in part of that weight.", "These states are calculated without spin–orbit coupling, which would split Se 4p and Ta 5d."], "structure": {"cell": {"a": 7.77, "b": 6.018, "c": 7.674, "beta": 120.72}, "sites": [["Ni", "4e", 0.1298, 0.1412, 0.067], ["Ta", "4e", 0.0198, 0.5182, 0.2072], ["Se", "4e", 0.2179, 0.7485, 0.0848], ["Se", "4e", 0.316, 0.2477, 0.4123]], "relaxed_in": "r²SCAN+rVV10", "starting_structure": "a calculated one from the Alexandria database"}, "values": {"filled_shells": {"Ni 3d": {"electrons_per_atom": 8.8, "centre_eV": -2.34, "lower_mark_eV": -4.5, "upper_mark_eV": -0.9}, "Ta 5d": {"electrons_per_atom": 4.0, "centre_eV": -3.46, "lower_mark_eV": null, "upper_mark_eV": -0.7}, "Se 4p": {"electrons_per_atom": 4.4, "centre_eV": -4.32, "lower_mark_eV": -6.5, "upper_mark_eV": -1.5}}, "states_at_the_fermi_level_per_eV_per_atom": 0.26, "mean_states_per_eV_per_atom_in_ranges_from_the_fermi_level": {"−1.5 to 0 eV": 0.69, "−0.3 to 0 eV": 0.36, "0 to 0.3 eV": 0.32, "0 to 1.5 eV": 0.43}, "shares_at_the_fermi_level_percent": {"Ta 5d": 55, "Ni 3d": 23, "Se 4p": 17, "the rest": 5}, "states_at_the_fermi_level_per_eV_per_atom_of_its_element": {"Ni 3d": 0.25, "Ta 5d": 0.58, "Se 4p": 0.089}}, "ground_state": {"method": "r²SCAN+rVV10", "program": "our DFT code", "energy_above_hull_meV_per_atom": 75, "magnetic_order": "none"}, "notes_on_the_results": {"notes": ["Part of Ta 5d lies far down, among the s bands, which pull its lower mark down to −8.5 eV, so that isn't given as a value.", "Within 1.5 eV of the Fermi level the density of states, per eV and atom and averaged over about 0.1 eV, is highest (1.26) at −1.10 eV. Within 1.5 eV of the Fermi level it is lowest (0.25) at +0.05 eV."]}, "run_times": {"this_property": ["Our DFT code, r²SCAN+rVV10 single point with density of states (16 atoms, 6×6×6 k-mesh, 1,100-point k-mesh for the density of states): 2.6 min on 16 vCPUs (Intel Xeon)."]}}